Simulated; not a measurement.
{"formula": "Ni15InAl4", "space_group": "P4/mmm", "property": "electric field gradients and quadrupole couplings", "method": {"name": "r²SCAN", "program": "our DFT code", "known_error": "In our tests on 74 crystals, none a known magnet or with a U, 83 quadrupole couplings lay typically 10% from the measured ones, but small ones can be far off, and in four salts with nearly degenerate d orbitals Fe's Mössbauer splittings were mostly 1.6 to 3 times too large."}, "notes": ["The gradients are for atoms at rest. Vzz is the tensor's principal value of largest size. A coupling is the size of eQVzz/h, for the isotope's tabulated quadrupole moment Q (Stone, IAEA, INDC(NDS)-0833, 2021). A site's number counts its element's sites in the structure's order.", "Spin–orbit coupling is left out, which can move the gradients at and beside In. In our tests it moved some heavy elements' by next to nothing, and Bi's in Bi₂Se₃ by over half.", "The gradients are those of the magnetic state, whose order, uneven filling of the orbitals or slight distortion can give a site a gradient or an asymmetry that the structure's symmetry forbids. Where it makes a site's atoms differ, the largest is given. An NQR line leaves out the hyperfine field of that order, which would split it.", "The remaining notes are on the crystal's structure and ground state.", "r²SCAN can give a metal moments that are too large, or that the real one lacks, and can choose the wrong order."], "caution": "Some of these results are doubtful; see the notes after them.", "values": {"sites": {"Ni1": {"Vzz_1e21_V_per_m2": -1.4, "asymmetry": 0.0, "isotope": "61Ni", "quadrupole_coupling_size_MHz": 5.48, "highest_NQR_line_MHz": 2.74}, "Ni2": {"Vzz_1e21_V_per_m2": -1.61, "asymmetry": 0.35, "isotope": "61Ni", "quadrupole_coupling_size_MHz": 6.31, "highest_NQR_line_MHz": 3.22}, "Ni3": {"Vzz_1e21_V_per_m2": -1.26, "asymmetry": 0.0, "isotope": "61Ni", "quadrupole_coupling_size_MHz": 4.94, "highest_NQR_line_MHz": 2.47}, "Ni4": {"Vzz_1e21_V_per_m2": -1.35, "asymmetry": 0.0, "isotope": "61Ni", "quadrupole_coupling_size_MHz": 5.29, "highest_NQR_line_MHz": 2.65}, "Ni5": {"Vzz_1e21_V_per_m2": -1.28, "asymmetry": 0.52, "isotope": "61Ni", "quadrupole_coupling_size_MHz": 5.0, "highest_NQR_line_MHz": 2.61}, "Ni6": {"Vzz_1e21_V_per_m2": -1.62, "asymmetry": 0.51, "isotope": "61Ni", "quadrupole_coupling_size_MHz": 6.35, "highest_NQR_line_MHz": 3.31}, "In": {"Vzz_1e21_V_per_m2": 1.68, "asymmetry": 0.0, "isotope": "115In", "quadrupole_coupling_size_MHz": 31.4, "highest_NQR_line_MHz": 5.24}, "Al1": {"Vzz_1e21_V_per_m2": -0.13, "asymmetry": 0.0, "Vzz_axis": "along c", "isotope": "27Al", "quadrupole_coupling_size_MHz": 0.453, "highest_NQR_line_MHz": 0.136}, "Al2": {"Vzz_1e21_V_per_m2": 0.07, "asymmetry": 0.0, "Vzz_axis": "along c", "isotope": "27Al", "quadrupole_coupling_size_MHz": 0.26, "highest_NQR_line_MHz": 0.078}}}, "structure": {"cell": {"a": 3.568, "c": 17.754}, "sites": [["Ni", "1a", 0, 0, 0], ["Ni", "2e", 0, 0.5, 0.5], ["Ni", "2g", 0, 0, 0.2064], ["Ni", "2g", 0, 0, 0.4021], ["Ni", "4i", 0, 0.5, 0.1095], ["Ni", "4i", 0, 0.5, 0.3043], ["In", "1c", 0.5, 0.5, 0], ["Al", "2h", 0.5, 0.5, 0.2065], ["Al", "2h", 0.5, 0.5, 0.4023]], "relaxed_in": "r²SCAN", "starting_structure": "a calculated one from the Alexandria database"}, "ground_state": {"method": "r²SCAN", "program": "our DFT code", "energy_above_hull_meV_per_atom": 19, "magnetic_order": "ferromagnetic", "kind_of_order_is_decided_in_this_method": false}, "notes_on_the_results": {"notes": ["By Löwdin's projections, Al1's p orbital along the axis of Vzz holds 0.84 electrons, and the two across it 0.84 each on average; Al2's p orbital along the axis of Vzz holds 0.83 electrons, and the two across it 0.85 each on average. These counts move charge from anions to cations, so they compare only between sites with like neighbours, and to about 0.03 electron. In our tests an imbalance of under 0.2 electron followed the gradient poorly.", "The gradient at Ni1, Ni2, Ni3, Ni4, Ni5 and Ni6 is less sure than the known error says. In our repeats of gradients over 0.3 × 10²¹ V/m² that passed our other checks, our DFT code's and VASP's sizes differed by over a quarter at 17 of 48 sites of Ni and 12 of 44 of Ir, against 4% of all others.", "At Ni1, Ni2, Ni3, Ni4, Ni5, Ni6 and In, a coarser mesh of k-points may change the gradient by up to a quarter, or by 0.04 × 10²¹ V/m² where it is small.", "The remaining notes are on the crystal's structure and ground state.", "The magnetic order is undecided, since the lowest states are too close to rank with confidence."]}, "run_times": {"this_property": ["Our DFT code, r²SCAN single point with electric field gradients, 2 runs (20 atoms, spin-polarised): 2.3 min (392 k-points) and 2.8 min (900 k-points) on 16 vCPUs (Intel Xeon).", "Our DFT code, r²SCAN single point (20 atoms, 968 k-points, spin-polarised): 3.7 min on 16 vCPUs (Intel Xeon).", "Together these used 2.3 vCPU-hours."]}}